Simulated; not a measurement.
{"formula": "NiGe2", "space_group": "Cmce", "property": "dilute substitutional solute", "of": {"solute": "B", "on_the_site_of": "Ge"}, "method": {"name": "r²SCAN supercell, relaxed in a fixed cell and corrected for its strain", "program": "dft", "known_error": "In pure non-magnetic metals, plain r²SCAN missed 22 measured heats of solution by 0.13 eV on average and up to 0.5, 32 changes of volume by 0.6 Å³ and up to 3.8, with transition metals' the worst, and 18 bindings with a vacancy by 0.07 eV and up to 0.2, and all three heats at saturation were 0.3 to 0.7 eV too high; no compound was checked."}, "notes": ["One atom of B took the place of one of Ge in a supercell of 72 atoms that repeats every 10.8 Å, and the atoms were relaxed in the fixed cell. Each of two unlike sites was calculated.", "An element's sites are numbered in the order in which the structure lists them.", "The remaining notes are on the crystal's structure and ground state.", "A real form can lie above another if it is made at high pressure or temperature. DFT can also misrank two forms, as r²SCAN puts rutile above anatase, and hcp Co above bcc."], "caution": "Some of these results are doubtful; see the notes after them.", "values": {"replaces": "Ge", "site": ["Ge", "8f", 0, 0.1546, 0.3434], "heat_of_solution_from_its_element_eV": 1.63, "chemical_potential_of_the_replaced_atom_for_that_heat_from_its_element_eV": 0.0, "heat_of_solution_at_saturation_eV": 1.65, "change_of_volume_Å3_per_solute_atom": -10.5}, "structure": {"cell": {"a": 10.806, "b": 5.74, "c": 5.731}, "sites": [["Ni", "8d", 0.1156, 0, 0], ["Ge", "8e", 0.25, 0.2445, 0.25], ["Ge", "8f", 0, 0.1546, 0.3434]], "relaxed_in": "r²SCAN", "starting_structure": "a calculated one from the Materials Project"}, "ground_state": {"method": "r²SCAN", "program": "dft", "energy_above_hull_meV_per_atom": 89, "magnetic_order": "none"}, "notes_on_the_results": {"notes": ["Its heat of solution on Ge2 is 1.63 eV, counted from α-rhombohedral B (space group R-3m). By these energies the host lies above a mixture of other phases, and so can't grow in equilibrium. The conditions that those would set stand in for its growth, with a chemical potential, counted from the element at 0 K, of 0.00 eV for Ge. The heat would be 1.84 eV on Ge1. At saturation the heat on Ge2 is 1.65 eV, with chemical potentials, counted from the elements at 0 K, of −0.02 eV for B and 0.00 eV for Ge, in equilibrium with elemental Ge and solid GeB₃ (structure by analogy). That heat depends on how stable solid GeB₃ really is, for which only a predicted structure was used. The higher the heat at saturation, the less dissolves there. The other elements' sites weren't calculated, and may be cheaper. The host lies 89 meV per atom above its competing phases of other formulas, and is taken as level with them for the chemical potentials, which is a convention: setting them by the host and some of those phases could move a heat by many times that much.", "With the B on Ge2, relaxing moves the nearest atoms: 4 Ni by 0.14 Å inwards; 3 Ge by 0.07 to 0.31 Å inwards. The B ends 0.04 Å off the site, and as nearest neighbours has 3 Ge at 2.23 to 2.73 Å and 4 Ni at 2.33 to 2.39 Å. By the cell's stress and the host's bulk modulus, each atom of B would shrink the crystal by 10.5 Å³, or 71% of a mean atom's volume. For the fixed cell's strain, 0.03 eV has been taken off its energy there. For a large misfit, larger cells changed the heats by up to 0.2 eV in our three tests, and may change them by more. This state has no moments, and no run started with one on the solute.", "On Ge1 the B would change the volume by −5.2 Å³, ends 0.79 Å off the site, and has 2 Ni at 1.99 Å and 1 Ge at 2.22 Å.", "No site between the atoms was calculated, and B usually prefers one in a metal. Each cell was relaxed again after the B had been pushed 0.3 Å off its place, so that no symmetry could hold it. That gained no more than 0.02 eV. A lower form may still have been missed. Zero-point motion and the entropy of vibrations are left out.", "The remaining notes are on the crystal's structure and ground state.", "Another structure of this formula, one built by analogy with a form of NiSi₂, in space group Fm-3m, lies 26 meV per atom below the crystal."]}, "run_times": {"this_property": ["Choice of a supercell: 3 s on 16 vCPUs (AMD EPYC).", "r²SCAN single point (12 atoms, 864 k-points): 17 s on 16 vCPUs (AMD EPYC).", "r²SCAN single point, 6 runs: from 12 s (12 atoms, 864 k-points) to 4.8 min (72 atoms, 144 k-points) on 16 vCPUs (AMD EPYC), summing to 12 min.", "r²SCAN relaxation in a fixed cell, 6 runs (72 atoms, 16 k-points): from 51 s (4 steps) to 2.4 min (8 steps) on 16 vCPUs (AMD EPYC), summing to 8.7 min.", "Together these used 5.7 vCPU-hours.", "Its runs, timed or not, include those on the perfect crystal, but not any shared ones behind its elements' energies and its competing phases."]}}